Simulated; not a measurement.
{"formula": "CoCO3", "space_group": "R-3c", "property": "the elastic constants, and the bulk, shear and Young's moduli, in a hybrid", "method": {"name": "small strains in a hybrid, starting from the crystal as relaxed in PBE0", "program": "dft", "run_in": "PBE0", "as_run": ["The DFT code strained the relaxed crystal in PBE0. Its stresses aren't corrected for its coarse k-mesh, since r²SCAN may not hold this insulator's state."], "by_quantity": ["bulk modulus: PBE0, Hill's mean"], "in_general": "The crystal is strained slightly along each independent direction, in the hybrid that relaxed it and its own magnetic order. Each cell's atoms are relaxed on a coarse k-mesh, and r²SCAN's change of stress on a fine one corrects for that, except in a magnetic or correlated insulator, or where a strain nearly closes r²SCAN's gap. The moduli are Hill's means at 0 K. The DFT code relaxes the crystal and each strained cell's atoms, and gives the stresses. Our own scripts combine them and fit the constants."}, "notes": ["The DFT code strained the relaxed crystal in PBE0. Its stresses aren't corrected for its coarse k-mesh, since r²SCAN may not hold this insulator's state."], "values": {"bulk_modulus_in_GPa": 129, "shear_modulus_in_GPa": 61, "Young's_modulus_in_GPa": 157}, "structure": {"cell": {"a": 4.659, "c": 14.977}, "sites": [["Co", "6b", 0, 0, 0], ["C", "6a", 0, 0, 0.25], ["O", "18e", 0.2745, 0, 0.25]], "relaxed_in": "PBE0", "starting_structure": "a measured one from the Crystallography Open Database"}, "notes_on_the_results": {"notes": ["Elastic constants in GPa (atoms relaxed under strains of about 1%, x along a and y in the plane of a and b): C₁₁ = 261, C₁₂ = 108, C₁₃ = 78.0, C₃₃ = 156, C₄₄ = 51.6, C₁₄ = 14.9.", "A polycrystal, by Hill's mean: bulk modulus 129 GPa, shear modulus 60.6 GPa, Young's modulus 157 GPa, Poisson's ratio 0.30."]}, "run_times": {"this_calculation": ["PBE0 relaxation in a fixed cell for the elastic constants, 5 runs (10 atoms, 4×4×4 k-mesh, spin-polarised): from 21 s (2 steps) to 2.4 min (5 steps) on 16 vCPUs, summing to 5.7 min."]}}